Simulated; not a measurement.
{"formula": "LiCa3Si2N5", "space_group": "C2/c", "property": "elastic stiffness", "method": {"name": "r²SCAN, from the stresses under strains of about 1% with the atoms relaxed, at 0 K", "program": "dft", "known_error": "In our tests of r²SCAN on semiconductors and insulators without moments, the bulk modulus was typically 6% from the measured one (167 crystals), and the shear modulus 4%, mostly too high (57)."}, "notes": ["The constants are the independent ones, in Voigt's notation, with x along a and y in the plane of a and b.", "The first three moduli are a polycrystal's, as Hill's means of Reuss's and Voigt's bounds, and they give the sound speeds and the Debye temperature. The hydrostatic bulk modulus is a single crystal's, in the limit of zero pressure. The minimum conductivity is Cahill's estimate of what vibrations alone would carry in the same solid fully disordered, at high temperature, and isn't the crystal's.", "An elastically stable crystal can still have unstable vibrations.", "The remaining notes are on the crystal's structure and ground state.", "The gap in r²SCAN is typically 20 to 30% too narrow, by our tests."], "structure": {"cell": {"a": 5.144, "b": 20.377, "c": 10.343, "beta": 91.19}, "sites": [["Li", "4e", 0, 0.1274, 0.25], ["Li", "4e", 0, 0.656, 0.25], ["Ca", "8f", 0.2456, 0.2851, 0.1455], ["Ca", "8f", 0.246, 0.0899, 0.6441], ["Ca", "8f", 0.2488, 0.4811, 0.632], ["Si", "8f", 0.1902, 0.1966, 0.452], ["Si", "8f", 0.2029, 0.3952, 0.9618], ["N", "8f", 0.1265, 0.3717, 0.5771], ["N", "8f", 0.1282, 0.1763, 0.088], ["N", "8f", 0.2281, 0.2259, 0.6163], ["N", "8f", 0.2335, 0.033, 0.1223], ["N", "8f", 0.2354, 0.4021, 0.13]], "relaxed_in": "r²SCAN", "starting_structure": "a calculated one from the Materials Project"}, "values": {"bulk_modulus_GPa": 115, "shear_modulus_GPa": 68.6, "young_modulus_GPa": 172, "poisson_ratio": 0.25, "elastically_stable": true, "elastic_constants_GPa": {"C11": 215, "C12": 92.7, "C13": 26.9, "C22": 271, "C23": 67.7, "C33": 210, "C44": 44.0, "C55": 61.9, "C66": 89.7, "C15": -17.3, "C25": 13.3, "C35": -18.2, "C46": 6.8}, "density_g_per_cm3": 3.11, "hydrostatic_bulk_modulus_GPa": 110, "bulk_modulus_bounds_GPa": [110, 119], "shear_modulus_bounds_GPa": [64.2, 73.1], "universal_anisotropy_index": 0.77, "bulk_over_shear_modulus": 1.67, "young_moduli_along_x_y_z_GPa": [176, 205, 186], "linear_compressibilities_along_x_y_z_per_TPa": [3.74, 1.31, 4.02], "longitudinal_sound_speed_km_per_s": 8.15, "transverse_sound_speed_km_per_s": 4.7, "mean_sound_speed_km_per_s": 5.22, "debye_temperature_K": 673, "minimum_lattice_thermal_conductivity_W_per_m_K": 1.8}, "ground_state": {"method": "r²SCAN", "program": "dft", "energy_above_hull_meV_per_atom": 0, "magnetic_order": "none"}, "run_times": {"this_property": ["r²SCAN relaxation in a fixed cell for the elastic constants, 2 runs (44 atoms, 40 k-points): 4 s (5 steps) and 4 s (6 steps) on one H100 GPU.", "r²SCAN relaxation in a fixed cell for the elastic constants, 6 runs (44 atoms, 40 k-points): from 38 s (6 steps) to 66 s (9 steps) on 16 vCPUs (AMD EPYC), summing to 5.7 min.", "r²SCAN relaxation in a fixed cell for the elastic constants (44 atoms, 40 k-points, 4 steps): 74 s on 4 vCPUs (Intel Xeon Platinum 8488C).", "Together these used 96 vCPU-minutes and 8 s of an H100."]}}